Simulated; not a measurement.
{"material": "amorphous Hf₃₁Zr₂₉La₂₁Nb₁₉ oxide", "nominal_atomic_percent": {"Hf": 10.37, "La": 7.02, "Nb": 6.35, "O": 66.56, "Zr": 9.7}, "how_its_cells_were_made": "The learned potential PET-MAD-S 1.6 cooled 6 melts of about 101 atoms (starting temperature 4200 to 4500 K) at 93 to 99 K/ps, with its pressure corrected to DFT's, to 45% of their starting temperature, and then to 300 K in a few ps. VASP, in r²SCAN+rVV10 without spin, then relaxed each glass's atoms and volume at 0 K. Springs kept the hot anions from pairing. So fast a quench leaves more disorder than a real glass has, and the composition may really crystallise or unmix.", "cell": "Number 5 of 6. One cell's values scatter about the glass's.", "atoms_in_the_cell": {"Hf": 10, "La": 8, "Nb": 6, "O": 67, "Zr": 10}, "structure": {"method": "A learned potential's quench, last relaxed in r²SCAN+rVV10 by our DFT code.", "cubic_cell_side_angstrom": 11.093, "positions_angstrom": {"Hf": [[9.64, 9.28, 6.14], [2.32, 5.76, 9.74], [0.99, 9.3, 3.74], [6.85, 6.19, 5.29], [6.12, 1.2, 2.09], [1.89, 0.27, 6.23], [2.97, 0.94, 2.86], [2.53, 6.78, 2.24], [8.84, 0.48, 8.31], [7.93, 3.21, 4.2]], "La": [[10.45, 6.4, 0.61], [5.59, 1.49, 5.83], [8.0, 8.88, 10.31], [2.58, 6.23, 6.01], [0.23, 2.95, 10.25], [5.71, 6.38, 8.82], [4.7, 9.12, 4.1], [11.09, 10.11, 0.64]], "Nb": [[10.96, 3.1, 6.71], [1.27, 8.87, 8.77], [2.95, 0.45, 10.42], [0.59, 3.83, 3.21], [7.56, 3.82, 0.29], [9.2, 1.07, 2.42]], "O": [[4.69, 10.94, 2.55], [1.76, 5.97, 0.6], [6.86, 4.51, 9.74], [5.83, 7.55, 6.54], [9.9, 2.57, 3.51], [5.03, 10.86, 10.64], [4.32, 5.42, 2.09], [5.8, 8.79, 9.03], [3.69, 5.34, 8.1], [2.18, 7.42, 8.18], [3.29, 1.68, 6.57], [3.77, 4.21, 5.71], [3.79, 1.54, 9.14], [10.23, 8.26, 4.25], [8.85, 6.88, 9.55], [10.26, 2.05, 8.21], [6.7, 0.26, 8.05], [7.71, 11.07, 1.71], [10.73, 5.54, 2.9], [7.78, 2.72, 2.07], [7.13, 1.28, 3.93], [1.13, 0.75, 10.28], [9.51, 0.1, 6.51], [6.45, 8.74, 2.57], [6.21, 7.54, 0.21], [1.48, 10.77, 2.36], [5.2, 6.71, 4.15], [4.05, 8.05, 1.75], [2.17, 5.25, 3.62], [0.31, 5.61, 9.42], [7.81, 9.37, 5.12], [9.56, 4.49, 7.58], [0.55, 3.51, 1.45], [2.65, 9.61, 10.47], [7.82, 2.56, 6.18], [11.0, 4.19, 5.11], [6.11, 2.28, 0.29], [8.35, 9.39, 7.88], [5.56, 2.82, 7.95], [9.97, 10.54, 3.04], [5.16, 10.38, 6.01], [10.8, 8.53, 7.79], [9.34, 4.1, 11.05], [3.15, 1.39, 0.89], [8.84, 7.09, 6.34], [6.19, 4.28, 4.25], [4.69, 2.26, 3.28], [7.84, 2.11, 9.34], [3.84, 7.06, 10.19], [6.71, 5.16, 7.05], [7.9, 6.91, 3.56], [0.31, 6.43, 6.26], [1.38, 3.71, 7.46], [9.22, 8.43, 1.23], [10.14, 1.32, 0.94], [2.77, 10.78, 4.52], [8.54, 4.91, 4.98], [0.91, 8.08, 2.06], [0.38, 8.29, 10.31], [0.56, 9.87, 5.63], [2.48, 7.97, 4.17], [2.51, 3.77, 9.77], [2.18, 2.72, 3.52], [7.21, 5.26, 1.34], [0.54, 1.64, 5.8], [2.0, 10.48, 8.03], [9.49, 10.67, 9.92]], "Zr": [[6.46, 9.35, 7.15], [5.85, 1.39, 9.52], [7.69, 3.67, 7.88], [4.58, 8.74, 10.94], [5.99, 6.73, 2.13], [10.05, 6.21, 4.77], [8.35, 8.91, 3.12], [3.47, 3.3, 7.87], [4.09, 4.15, 3.73], [10.05, 6.46, 8.03]]}}, "density": {"method": "The volume that VASP's r²SCAN+rVV10 gave after the learned potential's quench.", "known_error": "It was 4% from the measured density (root mean square) in 45 oxide glasses and dense films.", "g_per_cm3": 6.61}, "thermal_conductivity": {"method": "Calculated by the harmonic theory of Allen and Feldman, in r²SCAN+rVV10 without spin, by our plane-wave PAW DFT code. That relaxed the cell's atoms again at its volume, to 0.003 eV/Å, and found its force constants by perturbation theory, at 500 eV and Γ. They were interpolated to 4×4×4 wavevectors, with the long-ranged forces of the Born charges. A mode's diffusivity sums its couplings to the others by the heat flux, and we gave that sum's delta function a Gaussian's standard deviation of 1 meV, which is four spacings of the lower half of the modes. The modes have Bose–Einstein statistics, and the structure is frozen at every temperature. Anharmonicity, the long free paths of sound waves, any electrons' heat and a film's interfaces are left out.", "known_error": "It usually reads low, and it failed its check on films. For about 55 bulk oxide glasses at room temperature, it gave a median 0.8 of the measured value, and 0.65 to 1.1 for eight in ten. About a quarter of those were measured as diffusivities, which we multiplied by our own heat capacities. For 19 oxide and nitride films the median was 0.8 too, but that range was 0.5 to 1.6, and it predicted the changes between one laboratory's films no better than assuming none. In–Zn and In–Ga–Zn oxides read 0.45 to 0.75, and no oxide of Hf or Zr could be checked. Other temperatures are nearly unchecked, and the cold values can be much lower still, as Si₃N₄'s was at 100 K.", "cautions": ["Some of these results are doubtful; see the notes after them."], "at_300_k_w_per_m_k": 0.837, "along_x_y_and_z_at_300_k_w_per_m_k": [0.806, 0.902, 0.802], "by_temperature_w_per_m_k": {"100 K": 0.428, "150 K": 0.586, "200 K": 0.7, "250 K": 0.78, "300 K": 0.837, "400 K": 0.906, "500 K": 0.944, "600 K": 0.967}, "notes_on_the_results": {"cautions": ["In this cell, the Bragg reflections are near or over our limit for a glass, so there may be some crystalline order.", "In this cell, some interpolated modes away from Γ are imaginary, and are left out."]}}, "dielectric_response": {"method": "Perturbation theory in r²SCAN+rVV10 by our DFT code, on a shifted 2×2×2 mesh, with the ions' part from the harmonic modes at Γ. One soft mode can dominate that part in a cell.", "known_error": "These weren't themselves checked against measurements. In 356 oxide cells both constants were a median 2% above those of a method in VASP, whose static constant erred by about 25% against measured oxides. That one was 1.6 to 1.8 times too high for five of nine films with much La or Zr, and only 0.4 to 0.6 of the four highest measured constants, those of Nb₂O₅, SrTa₂O₆, LaLuO₃ and a bismuth borate.", "electronic_dielectric_constant": 4.47, "static_dielectric_constant": 25.6, "mean_born_charges_e": {"Hf": 4.97, "La": 4.36, "Nb": 5.56, "O": -2.54, "Zr": 5.2}}, "run_times": ["r²SCAN+rVV10 relaxation, perturbation theory with a field and Allen–Feldman sums in our DFT code (101 atoms): 691 s on 16 vCPUs (AMD EPYC)."]}